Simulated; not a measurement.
{"formula": "AlNSeBr3", "space_group": "P2_1/c", "property": "relaxed structure and formation energy", "method": {"name": "r²SCAN+rVV10", "program": "dft", "known_error": "On crystals of molecules or chains in our tests, it missed measured formation enthalpies by 0.07 eV per atom and volumes by 3% on average. Its competing phases and elements may have used any of our builds. Put on one zero, their energies agreed within 0.13 meV per atom in nine of ten, but about one magnetic run in fifty ended in another state."}, "notes": ["The hull is built from a list of measured and predicted phases of these elements, in the same method. Most of those were relaxed by a learned potential and then loosely by DFT, which in a few left the potential's cell as it was.", "The cohesive energy is relative to free atoms, and not to free molecules.", "A label such as Br1 counts that element's sites, in the structure's order.", "Our list of phases has no other structure of this formula, so none was compared.", "In a crystal of molecules, the gap in r²SCAN+rVV10 was typically 35 to 45% narrower than by G₀W₀ in our tests."], "structure": {"cell": {"a": 7.612, "b": 9.82, "c": 9.891, "beta": 116.22}, "sites": [["Al", "4e", 0.2297, 0.1291, 0.3437], ["N", "4e", 0.1051, 0.0466, 0.4519], ["Se", "4e", 0.1591, 0.5351, 0.13], ["Br", "4e", 0.0568, 0.6718, 0.3716], ["Br", "4e", 0.384, 0.1751, 0.9547], ["Br", "4e", 0.4075, 0.5332, 0.7894]], "relaxed_in": "r²SCAN+rVV10", "before_relaxation": {"source": "a calculated one from the Materials Project", "space_group": "P2_1/c", "cell": {"a": 7.685, "b": 10.858, "c": 10.355, "beta": 113.13}, "sites": [["Al", "4e", 0.2297, 0.1254, 0.3475], ["N", "4e", 0.1065, 0.0459, 0.4543], ["Se", "4e", 0.1515, 0.5318, 0.1225], ["Br", "4e", 0.0528, 0.6598, 0.3475], ["Br", "4e", 0.3742, 0.1944, 0.944], ["Br", "4e", 0.4129, 0.5192, 0.7931]]}}, "values": {"formation_energy_eV_per_atom": -0.654, "energy_above_hull_meV_per_atom": 184, "cohesive_energy_eV_per_atom": 3.27, "band_gap_eV": 2.03, "gap_is_direct": false, "least_direct_gap_eV": 2.06, "density_g_per_cm3": 3.6, "volume_Å3_per_atom": 27.64, "magnetic_order": "none", "dimensions_of_bonding": 0, "is_polar": false, "nearest_neighbours_Å": {"N–Se": 1.81, "Al–N": 1.9, "Al–Br": 2.27}, "neighbours": {"Al": "1 N at 1.90 Å and 3 Br (1 at 2.27, 1 at 2.30 and 1 at 2.32 Å) [AlNBr₃ tetrahedron, angles 95 to 118°]", "N": "2 Se at 1.81 Å and 1 Al at 1.90 Å", "Se": "2 N at 1.81 Å (82° apart)", "Br1": "1 Al at 2.32 Å", "Br2": "1 Al at 2.27 Å", "Br3": "1 Al at 2.30 Å"}, "lowest_mixture_of_other_formulas": [{"formula": "AlBr3", "space_group": "C2/m", "share_of_atoms": 0.667, "formation_energy_eV_per_atom": -1.246, "structure_is_by_analogy": true}, {"formula": "N2", "space_group": "P4_2/mnm", "share_of_atoms": 0.167, "formation_energy_eV_per_atom": -0.047, "structure_is_from": "the Materials Project"}, {"formula": "Se", "share_of_atoms": 0.167}], "energy_above_that_mixture_meV_per_atom": 184}, "notes_on_the_results": {"notes": ["DFT reaches this structure both by itself and after a learned potential has taken the relaxation's first steps. No distortion of lower symmetry was looked for, except any that an order of spins or orbitals brings, so the crystal may be unstable against one.", "The strongest bonds, judged by their lengths, form separate Al₂N₂Se₂Br₆ groups, and the shortest contact between those is Se–Br at 3.11 Å.", "The formation energy is relative to fcc Al, N₂ molecules, trigonal Se and solid Br₂.", "The AlBr₃ in the mixture lies 26 meV per atom below a measured form, which is in space group P2_1/c (COD 1557154).", "No moments survive from a start with parallel spins.", "The band gap is indirect, from a point near k = (0.13, 0, −0.33) to the zone-boundary point k = (0.5, 0.5, −0.5). The least direct gap lies at Γ. Here k is in the reciprocal axes of the conventional cell."]}, "run_times": {"relaxation_and_ground_state": ["r²SCAN+rVV10 single point, 2 runs (24 atoms, 20 k-points, spin-polarised): 7 to 8 s each on 16 vCPUs (AMD EPYC).", "r²SCAN+rVV10 relaxation, 4 runs (24 atoms): from 13 s (12 k-points, 5 steps) to 37 s (72 k-points, 2 steps) on 16 vCPUs, summing to 85 s.", "r²SCAN+rVV10 single point with band energies, 3 runs (24 atoms, 20 k-points): from 7 s (bands at 15 k-points) to 13 s (bands at 70 k-points) on 16 vCPUs (AMD EPYC), summing to 32 s.", "Together these used 35 vCPU-minutes."]}}